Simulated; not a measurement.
{"series": "A molecule breaks one of a surface atom's bonds (the etchant: H₂O; the proton's relay: none; the surface: α-cristobalite SiO₂(101) with 4.9 single silanols per nm²; the site: 1; the atom's end groups at first: F; the reacting element: Hf; the kind of bond: one to the solid; the earlier steps' gas: HF)", "what_changes": "the number of earlier steps on that atom", "about": "These values are gathered from the members' own records, and the series may have further members that aren't given here. A pair of members is compared in the methods that have both. The methods disagree on it if two put it in opposite orders, each by more than any stated margin, and it's otherwise too close to tell if one is within that margin. Signs are counted likewise. A percentage is null where the mean size is within the margin. Agreement between methods doesn't show that they're right.", "quantities": [{"quantity": "the barrier from the lowest earlier minimum on the surface to the saddle, in eV", "methods_and_checks": [{"for": ["0, (*O)₃HfF, bond to *O (a back bond)"], "about": "Plane-wave PAW DFT on slabs in VASP 6.6.1, with no zero-point terms. A learned potential proposed the structures, r²SCAN+rVV10 converged them, and any other method is a single point on those. Where 17 saddles from the same search were set against experiments, mostly for small molecules on silicon and metals, r²SCAN+rVV10's energy from the gas was off by 0.38 eV on average (70% of their mean size), and too low in 16. Against seven measured activation energies of eliminations from silanes, halodisilanes and germanes in the gas, r²SCAN+rVV10 with zero-point terms was off by 0.18 eV on average (8%), and missed our mark on the changes between like reactions (0.28 eV off, or about 100% of their mean size). On those molecules ωB97M-V (7%) and CCSD(T) (5%) met our marks. The highest step of one atom's removal didn't predict the measured activation energies of eight whole etches of Si and SiO₂, and missed our mark. Three of those, all by halogens or their atoms, had a stage for which no path to a stable product was found, and the other five were off by 0.8 eV on average (about 80%). These checks, and any counts of repeated searches, are from calculations in our DFT code, another code. The quickest 26 of 28 steps that were searched afresh in both codes had the same sort of outcome, though in one a search found only a part of the path. Their r²SCAN+rVV10 barriers and other energies differed by a mean 0.018 eV (under 2%), and by at most 0.05 eV but for two reaction energies (0.13 and 0.28 eV), whose searches probably found different products. The other 2 weren't compared. RPBE has no dispersion term, so can put a state that dispersion binds, as it does a large adsorbed molecule, far too high. The methods' agreement is therefore also counted without it. A value “on a cluster” is a hybrid's on the slab, corrected to the named method on a cluster that is cut from it, and so isn't independent of that hybrid's."}, {"for": ["1, (*O)₂HfF₂, bond to *O (a back bond)", "2, (*O)HfF₃, bond to *O (a back bond)"], "about": "Plane-wave PAW DFT on slabs in VASP 6.6.1, with no zero-point terms. A learned potential proposed the structures, r²SCAN+rVV10 converged them, and any other method is a single point on those. Where 17 saddles from the same search were set against experiments, mostly for small molecules on silicon and metals, r²SCAN+rVV10's energy from the gas was off by 0.38 eV on average (70% of their mean size), and too low in 16. Against seven measured activation energies of eliminations from silanes, halodisilanes and germanes in the gas, r²SCAN+rVV10 with zero-point terms was off by 0.18 eV on average (8%), and missed our mark on the changes between like reactions (0.28 eV off, or about 100% of their mean size). On those molecules ωB97M-V (7%) and CCSD(T) (5%) met our marks. The highest step of one atom's removal didn't predict the measured activation energies of eight whole etches of Si and SiO₂, and missed our mark. Three of those, all by halogens or their atoms, had a stage for which no path to a stable product was found, and the other five were off by 0.8 eV on average (about 80%). These checks, and any counts of repeated searches, are from calculations in our DFT code, another code. The quickest 26 of 28 steps that were searched afresh in both codes had the same sort of outcome, though in one a search found only a part of the path. Their r²SCAN+rVV10 barriers and other energies differed by a mean 0.018 eV (under 2%), and by at most 0.05 eV but for two reaction energies (0.13 and 0.28 eV), whose searches probably found different products. The other 2 weren't compared. RPBE has no dispersion term, so can put a state that dispersion binds, as it does a large adsorbed molecule, far too high. The methods' agreement is therefore also counted without it."}], "members": [{"member": "0, (*O)₃HfF, bond to *O (a back bond)", "note": "The bond may stay as a dative one, so this is an addition across it.", "r²SCAN+rVV10": 0.84, "HSE06-D3(BJ)": 0.85, "rev-vdW-DF2": 0.81, "RPBE": 0.82, "ωB97M-V on a cluster": 0.94}, {"member": "1, (*O)₂HfF₂, bond to *O (a back bond)", "r²SCAN+rVV10": 0.95, "HSE06-D3(BJ)": 0.98, "rev-vdW-DF2": 0.92, "RPBE": 0.92}, {"member": "2, (*O)HfF₃, bond to *O (a back bond)", "note": "Only a part of the step has a saddle."}], "agreement": {"margin": 0.03, "all methods but RPBE and ωB97M-V on a cluster": {"on_each_member's_sign": {"agree": 2, "disagree": 0}, "on_each_pair's_order": {"agree": 1, "disagree": 0}}, "all methods": {"on_each_member's_sign": {"agree": 2, "disagree": 0}, "on_each_pair's_order": {"agree": 1, "disagree": 0}}, "HSE06-D3(BJ) against r²SCAN+rVV10": {"on_each_member's_sign": {"agree": 2, "disagree": 0}, "on_each_pair's_order": {"agree": 1, "disagree": 0}, "mean_difference": 0.02, "mean_absolute_difference_as_percent_of_the_mean_size": 2.2, "mean_absolute_difference_in_changes_between_members_as_percent_of_their_mean_size": 18.2}, "rev-vdW-DF2 against r²SCAN+rVV10": {"on_each_member's_sign": {"agree": 2, "disagree": 0}, "on_each_pair's_order": {"agree": 1, "disagree": 0}, "mean_difference": -0.03, "mean_absolute_difference_as_percent_of_the_mean_size": 3.4, "mean_absolute_difference_in_changes_between_members_as_percent_of_their_mean_size": 0.0}, "RPBE against r²SCAN+rVV10": {"on_each_member's_sign": {"agree": 2, "disagree": 0}, "on_each_pair's_order": {"agree": 1, "disagree": 0}, "mean_difference": -0.025, "mean_absolute_difference_as_percent_of_the_mean_size": 2.8, "mean_absolute_difference_in_changes_between_members_as_percent_of_their_mean_size": 9.1}}}, {"quantity": "the largest rise on the whole way from the reactants to the products, any desorption included, in eV", "methods_and_checks": [{"for": ["0, (*O)₃HfF, bond to *O (a back bond)"], "about": "Plane-wave PAW DFT on slabs in VASP 6.6.1, with no zero-point terms. A learned potential proposed the structures, r²SCAN+rVV10 converged them, and any other method is a single point on those. Where 17 saddles from the same search were set against experiments, mostly for small molecules on silicon and metals, r²SCAN+rVV10's energy from the gas was off by 0.38 eV on average (70% of their mean size), and too low in 16. Against seven measured activation energies of eliminations from silanes, halodisilanes and germanes in the gas, r²SCAN+rVV10 with zero-point terms was off by 0.18 eV on average (8%), and missed our mark on the changes between like reactions (0.28 eV off, or about 100% of their mean size). On those molecules ωB97M-V (7%) and CCSD(T) (5%) met our marks. The highest step of one atom's removal didn't predict the measured activation energies of eight whole etches of Si and SiO₂, and missed our mark. Three of those, all by halogens or their atoms, had a stage for which no path to a stable product was found, and the other five were off by 0.8 eV on average (about 80%). These checks, and any counts of repeated searches, are from calculations in our DFT code, another code. The quickest 26 of 28 steps that were searched afresh in both codes had the same sort of outcome, though in one a search found only a part of the path. Their r²SCAN+rVV10 barriers and other energies differed by a mean 0.018 eV (under 2%), and by at most 0.05 eV but for two reaction energies (0.13 and 0.28 eV), whose searches probably found different products. The other 2 weren't compared. RPBE has no dispersion term, so can put a state that dispersion binds, as it does a large adsorbed molecule, far too high. The methods' agreement is therefore also counted without it. A value “on a cluster” is a hybrid's on the slab, corrected to the named method on a cluster that is cut from it, and so isn't independent of that hybrid's."}, {"for": ["1, (*O)₂HfF₂, bond to *O (a back bond)", "2, (*O)HfF₃, bond to *O (a back bond)"], "about": "Plane-wave PAW DFT on slabs in VASP 6.6.1, with no zero-point terms. A learned potential proposed the structures, r²SCAN+rVV10 converged them, and any other method is a single point on those. Where 17 saddles from the same search were set against experiments, mostly for small molecules on silicon and metals, r²SCAN+rVV10's energy from the gas was off by 0.38 eV on average (70% of their mean size), and too low in 16. Against seven measured activation energies of eliminations from silanes, halodisilanes and germanes in the gas, r²SCAN+rVV10 with zero-point terms was off by 0.18 eV on average (8%), and missed our mark on the changes between like reactions (0.28 eV off, or about 100% of their mean size). On those molecules ωB97M-V (7%) and CCSD(T) (5%) met our marks. The highest step of one atom's removal didn't predict the measured activation energies of eight whole etches of Si and SiO₂, and missed our mark. Three of those, all by halogens or their atoms, had a stage for which no path to a stable product was found, and the other five were off by 0.8 eV on average (about 80%). These checks, and any counts of repeated searches, are from calculations in our DFT code, another code. The quickest 26 of 28 steps that were searched afresh in both codes had the same sort of outcome, though in one a search found only a part of the path. Their r²SCAN+rVV10 barriers and other energies differed by a mean 0.018 eV (under 2%), and by at most 0.05 eV but for two reaction energies (0.13 and 0.28 eV), whose searches probably found different products. The other 2 weren't compared. RPBE has no dispersion term, so can put a state that dispersion binds, as it does a large adsorbed molecule, far too high. The methods' agreement is therefore also counted without it."}], "members": [{"member": "0, (*O)₃HfF, bond to *O (a back bond)", "note": "The bond may stay as a dative one, so this is an addition across it.", "r²SCAN+rVV10": 0.84, "HSE06-D3(BJ)": 0.85, "rev-vdW-DF2": 0.81, "RPBE": 0.82, "ωB97M-V on a cluster": 0.94}, {"member": "1, (*O)₂HfF₂, bond to *O (a back bond)", "r²SCAN+rVV10": 0.95, "HSE06-D3(BJ)": 0.98, "rev-vdW-DF2": 0.92, "RPBE": 0.92}, {"member": "2, (*O)HfF₃, bond to *O (a back bond)", "note": "Its own record lists a doubt.", "r²SCAN+rVV10": 2.4, "HSE06-D3(BJ)": 2.19, "rev-vdW-DF2": 1.95, "RPBE": 1.11}], "agreement": {"margin": 0.03, "all methods but RPBE and ωB97M-V on a cluster": {"on_each_member's_sign": {"agree": 3, "disagree": 0}, "on_each_pair's_order": {"agree": 3, "disagree": 0}}, "all methods": {"on_each_member's_sign": {"agree": 3, "disagree": 0}, "on_each_pair's_order": {"agree": 3, "disagree": 0}}, "HSE06-D3(BJ) against r²SCAN+rVV10": {"on_each_member's_sign": {"agree": 3, "disagree": 0}, "on_each_pair's_order": {"agree": 3, "disagree": 0}, "mean_difference": -0.0567, "mean_absolute_difference_as_percent_of_the_mean_size": 6.0, "mean_absolute_difference_in_changes_between_members_as_percent_of_their_mean_size": 15.4}, "rev-vdW-DF2 against r²SCAN+rVV10": {"on_each_member's_sign": {"agree": 3, "disagree": 0}, "on_each_pair's_order": {"agree": 3, "disagree": 0}, "mean_difference": -0.17, "mean_absolute_difference_as_percent_of_the_mean_size": 12.2, "mean_absolute_difference_in_changes_between_members_as_percent_of_their_mean_size": 26.9}, "RPBE against r²SCAN+rVV10": {"on_each_member's_sign": {"agree": 3, "disagree": 0}, "on_each_pair's_order": {"agree": 3, "disagree": 0}, "mean_difference": -0.447, "mean_absolute_difference_as_percent_of_the_mean_size": 32.0, "mean_absolute_difference_in_changes_between_members_as_percent_of_their_mean_size": 81.4}}}, {"quantity": "the saddle's energy from the gas, in eV", "methods_and_checks": [{"for": ["0, (*O)₃HfF, bond to *O (a back bond)"], "about": "Plane-wave PAW DFT on slabs in VASP 6.6.1, with no zero-point terms. A learned potential proposed the structures, r²SCAN+rVV10 converged them, and any other method is a single point on those. Where 17 saddles from the same search were set against experiments, mostly for small molecules on silicon and metals, r²SCAN+rVV10's energy from the gas was off by 0.38 eV on average (70% of their mean size), and too low in 16. Against seven measured activation energies of eliminations from silanes, halodisilanes and germanes in the gas, r²SCAN+rVV10 with zero-point terms was off by 0.18 eV on average (8%), and missed our mark on the changes between like reactions (0.28 eV off, or about 100% of their mean size). On those molecules ωB97M-V (7%) and CCSD(T) (5%) met our marks. The highest step of one atom's removal didn't predict the measured activation energies of eight whole etches of Si and SiO₂, and missed our mark. Three of those, all by halogens or their atoms, had a stage for which no path to a stable product was found, and the other five were off by 0.8 eV on average (about 80%). These checks, and any counts of repeated searches, are from calculations in our DFT code, another code. The quickest 26 of 28 steps that were searched afresh in both codes had the same sort of outcome, though in one a search found only a part of the path. Their r²SCAN+rVV10 barriers and other energies differed by a mean 0.018 eV (under 2%), and by at most 0.05 eV but for two reaction energies (0.13 and 0.28 eV), whose searches probably found different products. The other 2 weren't compared. RPBE has no dispersion term, so can put a state that dispersion binds, as it does a large adsorbed molecule, far too high. The methods' agreement is therefore also counted without it. A value “on a cluster” is a hybrid's on the slab, corrected to the named method on a cluster that is cut from it, and so isn't independent of that hybrid's."}, {"for": ["1, (*O)₂HfF₂, bond to *O (a back bond)", "2, (*O)HfF₃, bond to *O (a back bond)"], "about": "Plane-wave PAW DFT on slabs in VASP 6.6.1, with no zero-point terms. A learned potential proposed the structures, r²SCAN+rVV10 converged them, and any other method is a single point on those. Where 17 saddles from the same search were set against experiments, mostly for small molecules on silicon and metals, r²SCAN+rVV10's energy from the gas was off by 0.38 eV on average (70% of their mean size), and too low in 16. Against seven measured activation energies of eliminations from silanes, halodisilanes and germanes in the gas, r²SCAN+rVV10 with zero-point terms was off by 0.18 eV on average (8%), and missed our mark on the changes between like reactions (0.28 eV off, or about 100% of their mean size). On those molecules ωB97M-V (7%) and CCSD(T) (5%) met our marks. The highest step of one atom's removal didn't predict the measured activation energies of eight whole etches of Si and SiO₂, and missed our mark. Three of those, all by halogens or their atoms, had a stage for which no path to a stable product was found, and the other five were off by 0.8 eV on average (about 80%). These checks, and any counts of repeated searches, are from calculations in our DFT code, another code. The quickest 26 of 28 steps that were searched afresh in both codes had the same sort of outcome, though in one a search found only a part of the path. Their r²SCAN+rVV10 barriers and other energies differed by a mean 0.018 eV (under 2%), and by at most 0.05 eV but for two reaction energies (0.13 and 0.28 eV), whose searches probably found different products. The other 2 weren't compared. RPBE has no dispersion term, so can put a state that dispersion binds, as it does a large adsorbed molecule, far too high. The methods' agreement is therefore also counted without it."}], "members": [{"member": "0, (*O)₃HfF, bond to *O (a back bond)", "note": "The bond may stay as a dative one, so this is an addition across it.", "r²SCAN+rVV10": -0.32, "HSE06-D3(BJ)": -0.16, "rev-vdW-DF2": -0.21, "RPBE": 0.3, "ωB97M-V on a cluster": -0.17}, {"member": "1, (*O)₂HfF₂, bond to *O (a back bond)", "r²SCAN+rVV10": -0.11, "HSE06-D3(BJ)": 0.08, "rev-vdW-DF2": 0.02, "RPBE": 0.47}, {"member": "2, (*O)HfF₃, bond to *O (a back bond)", "note": "Only a part of the step has a saddle."}], "agreement": {"margin": 0.03, "all methods but RPBE and ωB97M-V on a cluster": {"on_each_member's_sign": {"agree": 1, "disagree": 1}, "on_each_pair's_order": {"agree": 1, "disagree": 0}}, "all methods": {"on_each_member's_sign": {"agree": 0, "disagree": 2}, "on_each_pair's_order": {"agree": 1, "disagree": 0}}, "HSE06-D3(BJ) against r²SCAN+rVV10": {"on_each_member's_sign": {"agree": 1, "disagree": 1}, "on_each_pair's_order": {"agree": 1, "disagree": 0}, "mean_difference": 0.175, "mean_absolute_difference_as_percent_of_the_mean_size": 81.4, "mean_absolute_difference_in_changes_between_members_as_percent_of_their_mean_size": 14.3}, "rev-vdW-DF2 against r²SCAN+rVV10": {"on_each_member's_sign": {"agree": 1, "disagree": 0, "too_close_to_tell": 1}, "on_each_pair's_order": {"agree": 1, "disagree": 0}, "mean_difference": 0.12, "mean_absolute_difference_as_percent_of_the_mean_size": 55.8, "mean_absolute_difference_in_changes_between_members_as_percent_of_their_mean_size": 9.5}, "RPBE against r²SCAN+rVV10": {"on_each_member's_sign": {"agree": 0, "disagree": 2}, "on_each_pair's_order": {"agree": 1, "disagree": 0}, "mean_difference": 0.6, "mean_absolute_difference_as_percent_of_the_mean_size": 279.1, "mean_absolute_difference_in_changes_between_members_as_percent_of_their_mean_size": 19.0}}}, {"quantity": "the adsorption energy, in eV", "methods_and_checks": [{"for": ["0, (*O)₃HfF, bond to *O (a back bond)"], "about": "Plane-wave PAW DFT on slabs in VASP 6.6.1, with no zero-point terms. A learned potential proposed the structures, r²SCAN+rVV10 converged them, and any other method is a single point on those. Where 17 saddles from the same search were set against experiments, mostly for small molecules on silicon and metals, r²SCAN+rVV10's energy from the gas was off by 0.38 eV on average (70% of their mean size), and too low in 16. Against seven measured activation energies of eliminations from silanes, halodisilanes and germanes in the gas, r²SCAN+rVV10 with zero-point terms was off by 0.18 eV on average (8%), and missed our mark on the changes between like reactions (0.28 eV off, or about 100% of their mean size). On those molecules ωB97M-V (7%) and CCSD(T) (5%) met our marks. The highest step of one atom's removal didn't predict the measured activation energies of eight whole etches of Si and SiO₂, and missed our mark. Three of those, all by halogens or their atoms, had a stage for which no path to a stable product was found, and the other five were off by 0.8 eV on average (about 80%). These checks, and any counts of repeated searches, are from calculations in our DFT code, another code. The quickest 26 of 28 steps that were searched afresh in both codes had the same sort of outcome, though in one a search found only a part of the path. Their r²SCAN+rVV10 barriers and other energies differed by a mean 0.018 eV (under 2%), and by at most 0.05 eV but for two reaction energies (0.13 and 0.28 eV), whose searches probably found different products. The other 2 weren't compared. RPBE has no dispersion term, so can put a state that dispersion binds, as it does a large adsorbed molecule, far too high. The methods' agreement is therefore also counted without it. A value “on a cluster” is a hybrid's on the slab, corrected to the named method on a cluster that is cut from it, and so isn't independent of that hybrid's."}, {"for": ["1, (*O)₂HfF₂, bond to *O (a back bond)", "2, (*O)HfF₃, bond to *O (a back bond)"], "about": "Plane-wave PAW DFT on slabs in VASP 6.6.1, with no zero-point terms. A learned potential proposed the structures, r²SCAN+rVV10 converged them, and any other method is a single point on those. Where 17 saddles from the same search were set against experiments, mostly for small molecules on silicon and metals, r²SCAN+rVV10's energy from the gas was off by 0.38 eV on average (70% of their mean size), and too low in 16. Against seven measured activation energies of eliminations from silanes, halodisilanes and germanes in the gas, r²SCAN+rVV10 with zero-point terms was off by 0.18 eV on average (8%), and missed our mark on the changes between like reactions (0.28 eV off, or about 100% of their mean size). On those molecules ωB97M-V (7%) and CCSD(T) (5%) met our marks. The highest step of one atom's removal didn't predict the measured activation energies of eight whole etches of Si and SiO₂, and missed our mark. Three of those, all by halogens or their atoms, had a stage for which no path to a stable product was found, and the other five were off by 0.8 eV on average (about 80%). These checks, and any counts of repeated searches, are from calculations in our DFT code, another code. The quickest 26 of 28 steps that were searched afresh in both codes had the same sort of outcome, though in one a search found only a part of the path. Their r²SCAN+rVV10 barriers and other energies differed by a mean 0.018 eV (under 2%), and by at most 0.05 eV but for two reaction energies (0.13 and 0.28 eV), whose searches probably found different products. The other 2 weren't compared. RPBE has no dispersion term, so can put a state that dispersion binds, as it does a large adsorbed molecule, far too high. The methods' agreement is therefore also counted without it."}], "members": [{"member": "0, (*O)₃HfF, bond to *O (a back bond)", "note": "The bond may stay as a dative one, so this is an addition across it.", "r²SCAN+rVV10": -1.16, "HSE06-D3(BJ)": -1.01, "rev-vdW-DF2": -1.02, "RPBE": -0.52, "ωB97M-V on a cluster": -1.11}, {"member": "1, (*O)₂HfF₂, bond to *O (a back bond)", "r²SCAN+rVV10": -1.05, "HSE06-D3(BJ)": -0.9, "rev-vdW-DF2": -0.89, "RPBE": -0.44}, {"member": "2, (*O)HfF₃, bond to *O (a back bond)", "note": "Its own record lists a doubt.", "r²SCAN+rVV10": -0.93, "HSE06-D3(BJ)": -0.76, "rev-vdW-DF2": -0.78, "RPBE": -0.23}], "agreement": {"margin": 0.03, "all methods but RPBE and ωB97M-V on a cluster": {"on_each_member's_sign": {"agree": 3, "disagree": 0}, "on_each_pair's_order": {"agree": 3, "disagree": 0}}, "all methods": {"on_each_member's_sign": {"agree": 3, "disagree": 0}, "on_each_pair's_order": {"agree": 3, "disagree": 0}}, "HSE06-D3(BJ) against r²SCAN+rVV10": {"on_each_member's_sign": {"agree": 3, "disagree": 0}, "on_each_pair's_order": {"agree": 3, "disagree": 0}, "mean_difference": 0.157, "mean_absolute_difference_as_percent_of_the_mean_size": 15.0, "mean_absolute_difference_in_changes_between_members_as_percent_of_their_mean_size": 8.7}, "rev-vdW-DF2 against r²SCAN+rVV10": {"on_each_member's_sign": {"agree": 3, "disagree": 0}, "on_each_pair's_order": {"agree": 3, "disagree": 0}, "mean_difference": 0.15, "mean_absolute_difference_as_percent_of_the_mean_size": 14.3, "mean_absolute_difference_in_changes_between_members_as_percent_of_their_mean_size": 8.7}, "RPBE against r²SCAN+rVV10": {"on_each_member's_sign": {"agree": 3, "disagree": 0}, "on_each_pair's_order": {"agree": 3, "disagree": 0}, "mean_difference": 0.65, "mean_absolute_difference_as_percent_of_the_mean_size": 62.1, "mean_absolute_difference_in_changes_between_members_as_percent_of_their_mean_size": 39.1}}}, {"quantity": "the reaction energy, in eV", "methods_and_checks": [{"for": ["0, (*O)₃HfF, bond to *O (a back bond)"], "about": "Plane-wave PAW DFT on slabs in VASP 6.6.1, with no zero-point terms. A learned potential proposed the structures, r²SCAN+rVV10 converged them, and any other method is a single point on those. Where 17 saddles from the same search were set against experiments, mostly for small molecules on silicon and metals, r²SCAN+rVV10's energy from the gas was off by 0.38 eV on average (70% of their mean size), and too low in 16. Against seven measured activation energies of eliminations from silanes, halodisilanes and germanes in the gas, r²SCAN+rVV10 with zero-point terms was off by 0.18 eV on average (8%), and missed our mark on the changes between like reactions (0.28 eV off, or about 100% of their mean size). On those molecules ωB97M-V (7%) and CCSD(T) (5%) met our marks. The highest step of one atom's removal didn't predict the measured activation energies of eight whole etches of Si and SiO₂, and missed our mark. Three of those, all by halogens or their atoms, had a stage for which no path to a stable product was found, and the other five were off by 0.8 eV on average (about 80%). These checks, and any counts of repeated searches, are from calculations in our DFT code, another code. The quickest 26 of 28 steps that were searched afresh in both codes had the same sort of outcome, though in one a search found only a part of the path. Their r²SCAN+rVV10 barriers and other energies differed by a mean 0.018 eV (under 2%), and by at most 0.05 eV but for two reaction energies (0.13 and 0.28 eV), whose searches probably found different products. The other 2 weren't compared. RPBE has no dispersion term, so can put a state that dispersion binds, as it does a large adsorbed molecule, far too high. The methods' agreement is therefore also counted without it. A value “on a cluster” is a hybrid's on the slab, corrected to the named method on a cluster that is cut from it, and so isn't independent of that hybrid's."}, {"for": ["1, (*O)₂HfF₂, bond to *O (a back bond)", "2, (*O)HfF₃, bond to *O (a back bond)"], "about": "Plane-wave PAW DFT on slabs in VASP 6.6.1, with no zero-point terms. A learned potential proposed the structures, r²SCAN+rVV10 converged them, and any other method is a single point on those. Where 17 saddles from the same search were set against experiments, mostly for small molecules on silicon and metals, r²SCAN+rVV10's energy from the gas was off by 0.38 eV on average (70% of their mean size), and too low in 16. Against seven measured activation energies of eliminations from silanes, halodisilanes and germanes in the gas, r²SCAN+rVV10 with zero-point terms was off by 0.18 eV on average (8%), and missed our mark on the changes between like reactions (0.28 eV off, or about 100% of their mean size). On those molecules ωB97M-V (7%) and CCSD(T) (5%) met our marks. The highest step of one atom's removal didn't predict the measured activation energies of eight whole etches of Si and SiO₂, and missed our mark. Three of those, all by halogens or their atoms, had a stage for which no path to a stable product was found, and the other five were off by 0.8 eV on average (about 80%). These checks, and any counts of repeated searches, are from calculations in our DFT code, another code. The quickest 26 of 28 steps that were searched afresh in both codes had the same sort of outcome, though in one a search found only a part of the path. Their r²SCAN+rVV10 barriers and other energies differed by a mean 0.018 eV (under 2%), and by at most 0.05 eV but for two reaction energies (0.13 and 0.28 eV), whose searches probably found different products. The other 2 weren't compared. RPBE has no dispersion term, so can put a state that dispersion binds, as it does a large adsorbed molecule, far too high. The methods' agreement is therefore also counted without it."}], "members": [{"member": "0, (*O)₃HfF, bond to *O (a back bond)", "note": "The bond may stay as a dative one, so this is an addition across it. It's to the lowest product found, which is at another bond or site than the path. The path's own is -0.44 eV in r²SCAN+rVV10.", "r²SCAN+rVV10": -0.81, "HSE06-D3(BJ)": -0.65, "rev-vdW-DF2": -0.71, "RPBE": -0.17}, {"member": "1, (*O)₂HfF₂, bond to *O (a back bond)", "note": "It's to the lowest product found. The path's own is -0.12 eV in r²SCAN+rVV10. The lowest product also has Hf81–O98 and Hf81–O105 formed, and O57–Hf81 parted, which its energy includes.", "r²SCAN+rVV10": -0.33, "HSE06-D3(BJ)": -0.16, "rev-vdW-DF2": -0.27, "RPBE": 0.02}, {"member": "2, (*O)HfF₃, bond to *O (a back bond)", "note": "Its own record lists a doubt. It's to the lowest product found. The path's own is +1.47 eV in r²SCAN+rVV10.", "r²SCAN+rVV10": 1.33, "HSE06-D3(BJ)": 1.32, "rev-vdW-DF2": 1.05, "RPBE": 0.31}], "agreement": {"margin": 0.03, "all methods but RPBE": {"on_each_member's_sign": {"agree": 3, "disagree": 0}, "on_each_pair's_order": {"agree": 3, "disagree": 0}}, "all methods": {"on_each_member's_sign": {"agree": 2, "disagree": 0, "too_close_to_tell": 1}, "on_each_pair's_order": {"agree": 3, "disagree": 0}}, "HSE06-D3(BJ) against r²SCAN+rVV10": {"on_each_member's_sign": {"agree": 3, "disagree": 0}, "on_each_pair's_order": {"agree": 3, "disagree": 0}, "mean_difference": 0.107, "mean_absolute_difference_as_percent_of_the_mean_size": 13.8, "mean_absolute_difference_in_changes_between_members_as_percent_of_their_mean_size": 8.4}, "rev-vdW-DF2 against r²SCAN+rVV10": {"on_each_member's_sign": {"agree": 3, "disagree": 0}, "on_each_pair's_order": {"agree": 3, "disagree": 0}, "mean_difference": -0.04, "mean_absolute_difference_as_percent_of_the_mean_size": 17.8, "mean_absolute_difference_in_changes_between_members_as_percent_of_their_mean_size": 17.8}, "RPBE against r²SCAN+rVV10": {"on_each_member's_sign": {"agree": 2, "disagree": 0, "too_close_to_tell": 1}, "on_each_pair's_order": {"agree": 3, "disagree": 0}, "mean_difference": -0.01, "mean_absolute_difference_as_percent_of_the_mean_size": 81.4, "mean_absolute_difference_in_changes_between_members_as_percent_of_their_mean_size": 77.6}}}]}